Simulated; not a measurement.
{"formula": "CaS", "space_group": "P6_3/mmc", "property": "relaxed structure and formation energy", "method": {"name": "r²SCAN", "program": "dft", "known_error": "On compounds other than oxides and halides in our tests, it missed measured formation enthalpies by 0.06 eV per atom and volumes by 1.6% on average. Its competing phases and elements may have used any of our builds. Put on one zero, their energies agreed within 0.13 meV per atom in nine of ten, but about one magnetic run in fifty ended in another state."}, "notes": ["A learned potential took the relaxation's first steps, and DFT finished it. No distortion of lower symmetry was looked for, except any that an order of spins or orbitals brings, so the crystal may be unstable against one.", "The hull is built from a list of measured and predicted phases of these elements, in the same method. Most of those were relaxed by a learned potential and then loosely by DFT, which in a few left the potential's cell as it was.", "The formation energy is relative to fcc Ca and orthorhombic S₈.", "The gap in r²SCAN is typically 20 to 30% too narrow, by our tests."], "values": {"formation_energy_eV_per_atom": -2.365, "energy_above_hull_meV_per_atom": 96, "cohesive_energy_eV_per_atom": 4.88, "band_gap_eV": 3.02, "gap_is_direct": false, "least_direct_gap_eV": 3.25, "density_g_per_cm3": 2.56, "volume_Å3_per_atom": 23.4, "magnetic_order": "none", "dimensions_of_bonding": 3, "is_polar": false, "nearest_neighbours_Å": {"Ca–S": 2.86}, "neighbours": {"Ca": "6 S at 2.86 Å [CaS₆ octahedron]", "S": "6 Ca at 2.86 Å"}, "shortest_distances_of_other_pairs_Å": {"Ca–Ca": 3.45}, "lowest_mixture_of_other_formulas": [{"formula": "Ca6S5", "space_group": "C2/m", "share_of_atoms": 0.786, "formation_energy_eV_per_atom": -2.195, "structure_is_from": "Alexandria"}, {"formula": "CaS2", "space_group": "I4/mcm", "share_of_atoms": 0.214, "formation_energy_eV_per_atom": -1.575, "structure_is_by_analogy": true}], "energy_above_that_mixture_meV_per_atom": -303}, "measured": ["Measured on CaS (Fm-3m): band gap 4.5 eV.", "Measured on CaS (Fm-3m): band gap 4.41 eV.", "Measured on CaS (rock-salt, Fm-3m): cohesive energy 4.85 eV per atom.", "Measured on CaS (Fm-3m): cohesive energy 925 kJ/mol (heats of formation).", "Measured on CaS (cubic, Fm-3m): density 2.59 g/cm³ (298 K).", "Measured on CaS (oldhamite, cubic, Fm-3m): density 2.59 g/cm³.", "Measured on CaS (cubic, Fm-3m): density 2.6 g/cm³.", "Measured on CaS (Fm-3m): formation enthalpy -113.8 kcal/mol (298 K).", "Measured on CaS (Fm-3m): formation enthalpy -480 kJ/mol, or -2.5 eV/atom (298 K).", "Measured on CaS (Fm-3m): formation enthalpy -480 kJ/mol (298 K).", "Measured on CaS (phase not stated): smallest direct gap 5.34 eV (2 K, at X).", "Measured on CaS (Fm-3m): smallest direct gap 5.34 eV.", "Measured on CaS (NaCl structure, Fm-3m): smallest direct gap 5.34 eV (2 K, at X).", "Measured on CaS (Fm-3m): volume 23.03 Å³/atom (diffraction)."], "structure": {"cell": {"a": 3.959, "c": 6.896}, "sites": [["Ca", "2a", 0, 0, 0], ["S", "2c", "1/3", "2/3", 0.25]], "relaxed_in": "r²SCAN", "before_relaxation": {"source": "a calculated one from the Alexandria database", "space_group": "P6_3/mmc", "cell": {"a": 3.973, "c": 6.929}, "sites": [["Ca", "2a", 0, 0, 0], ["S", "2c", "1/3", "2/3", 0.25]]}}, "notes_on_the_results": {"notes": ["Through its 6 S, Ca shares faces with 2 Ca, edges with 6 Ca, and corners with 12 Ca (Ca–S–Ca 133°).", "The crystal lies 96 meV per atom above another structure of this formula, a measured one (COD 9008606) in space group Fm-3m. That structure has a formation energy of −2.461 eV per atom and 23.2 Å³ per atom, and is listed with 2 atoms in its primitive cell. On its own mesh of k-points, that structure's gap is 2.9 eV in r²SCAN.", "No moments survive from a start with parallel spins.", "The band gap is indirect, from Γ to M. The least direct gap lies at Γ."]}, "run_times": {"relaxation_and_ground_state": ["The learned potential PET-MAD, first guess at the structure, which DFT may not use (4 atoms): 18 s on 4 vCPUs (AMD EPYC).", "r²SCAN single point, 2 runs (4 atoms): 5 s (144 k-points, spin-polarised) and 5 s (600 k-points) on 4 vCPUs (AMD EPYC).", "r²SCAN relaxation (4 atoms, 144 k-points, 4 steps): 4 s on 4 vCPUs (AMD EPYC).", "r²SCAN single point with band energies, 2 runs (4 atoms, 144 k-points): 4 s (bands at 18 k-points) and 10 s (bands at 84 k-points) on 4 vCPUs (AMD EPYC).", "Together these used 3.1 vCPU-minutes."]}}